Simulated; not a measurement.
{"formula": "SmPdSb2", "space_group": "P4/nmm", "property": "Mössbauer parameters", "of": {"nucleus": "121Sb"}, "method": {"name": "r²SCAN", "program": "our DFT code", "known_error": "In our tests its isomer shifts missed 16 measured ones by 0.5 mm/s on average, and its quadrupole couplings missed 83 measured ones of various elements, three of them Sb's, by 10% in the median."}, "notes": ["The parameters are for atoms at rest. Velocities are for the γ ray of 37.13 keV. The coupling is eQVzz, for the ground level's tabulated quadrupole moment Q of −543 mb (Stone, IAEA, INDC(NDS)-0833, 2021). A site's number counts its element's sites in the structure's order.", "The isomer shift is against InSb, from the density at the nucleus by a straight line that is fitted to the measured shifts of 16 sites. In our tests that line put InSb itself at +0.47 mm/s, and not at zero. How well it ranks similar crystals hasn't been tested. Any hyperfine field from the 4f moments of Sm is left out.", "Spin–orbit coupling is left out, which can move the gradients at and beside Sb. In our tests it moved some heavy elements' by next to nothing, and Bi's in Bi₂Se₃ by over half.", "The remaining notes are on the crystal's structure and ground state.", "Sm is calculated as trivalent, with its 4f electrons held in the core, so their moment and levels are left out. Its PAW file is pslibrary's, regenerated with an added f projector that was set by agreement with VASP.", "The ground state's values with spin–orbit coupling are our DFT code's without it, plus the changes that VASP finds in r²SCAN, since our DFT code can't add it with our PAW files that hold 4f electrons in the core."], "values": {"sites": {"Sb1": {"isomer_shift_mm_per_s": -1.33, "quadrupole_coupling_mm_per_s": 14.91, "Vzz_1e21_V_per_m2": -34.0, "asymmetry": 0, "Vzz_axis": "along c"}, "Sb2": {"isomer_shift_mm_per_s": 1.01, "quadrupole_coupling_mm_per_s": -4.74, "Vzz_1e21_V_per_m2": 10.8, "asymmetry": 0, "Vzz_axis": "along c"}}, "mean_isomer_shift_mm_per_s": -0.16}, "structure": {"origin_choice": 2, "cell": {"a": 4.451, "c": 9.792}, "sites": [["Sm", "2c", 0.25, 0.25, 0.2491], ["Pd", "2a", 0.75, 0.25, 0], ["Sb", "2b", 0.75, 0.25, 0.5], ["Sb", "2c", 0.25, 0.25, 0.8458]], "relaxed_in": "r²SCAN", "starting_structure": "a calculated one from the Materials Project"}, "ground_state": {"method": "r²SCAN", "program": "our DFT code", "energy_above_hull_meV_per_atom": 37, "magnetic_order_without_4f_moments": "none"}, "notes_on_the_results": {"notes": ["By Löwdin's projections, Sb1's valence shell holds 1.69 s and 3.39 p electrons, of which the p orbital along the axis of Vzz holds 1.36 electrons, and the two across it 1.02 each on average; Sb2's valence shell holds 1.56 s and 3.59 p electrons, of which the p orbital along the axis of Vzz holds 1.14 electrons, and the two across it 1.23 each on average. These counts move charge from anions to cations, so they compare only between sites with like neighbours, and to about 0.03 electron. In our tests such counts followed large changes of a gradient, but not always those of about 10%. In a few test crystals an s electron was worth about −19 mm/s of shift, and a p electron +1."]}, "run_times": {"this_property": ["Our DFT code, r²SCAN single point with electric field gradients (8 atoms, 1,944 k-points): 22 s on 16 vCPUs (AMD EPYC).", "Our DFT code, r²SCAN single point with electric field gradients (8 atoms, 968 k-points): 34 s on 4 vCPUs (AMD EPYC).", "Our DFT code, r²SCAN single point (8 atoms, 486 k-points): 34 s on 4 vCPUs (AMD EPYC).", "Together these used 10 vCPU-minutes."]}}